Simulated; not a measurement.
{"formula": "LiInS2", "space_group": "Pna2_1", "property": "dielectric response", "method": {"name": "r²SCAN perturbation theory, at 0 K", "program": "dft", "known_error": "In our tests against measurements, in r²SCAN, electronic permittivities of main-group and closed-shell compounds were typically 4% too high (65 crystals), and static ones under 20 were 4% off (85, mostly measured at room temperature)."}, "notes": ["The indices and the reflectance, at normal incidence, hold well below the gap and above the vibrations, and the polarisability is by Clausius and Mossotti's relation. A single permittivity is a mean over directions, and the single index and the reflectance follow from the mean electronic permittivity. The principal indices are listed lowest first, and the birefringence is their spread.", "Tensors have x along a and y in the plane of a and b, and a Born tensor is that of the atom at its site's listed position, with a row for each direction of the field. An element's sites are numbered in the structure's order.", "The listed frequencies are harmonic, at Γ and transverse, with each degenerate set given once. Stability away from Γ wasn't calculated.", "The static permittivity is for a cell that keeps its shape, so it leaves out any part from a piezoelectric strain.", "The remaining notes are on the crystal's structure and ground state.", "The gap in r²SCAN is typically 20 to 30% too narrow, by our tests."], "structure": {"cell": {"a": 6.934, "b": 8.095, "c": 6.527}, "sites": [["Li", "4a", 0.0852, 0.1242, 0], ["In", "4a", 0.0812, 0.6256, 0.0019], ["S", "4a", 0.081, 0.6279, 0.3818], ["S", "4a", 0.083, 0.1231, 0.3751]], "relaxed_in": "r²SCAN", "starting_structure": "a measured one from the Crystallography Open Database"}, "values": {"static_permittivity": 7.53, "electronic_permittivity": 4.58, "ionic_permittivity": 2.95, "refractive_index": 2.14, "principal_refractive_indices": [2.114, 2.149, 2.156], "birefringence": 0.043, "reflectance_below_the_gap": 0.132, "electronic_polarisability_Å3_per_formula_unit": 11.9, "static_permittivity_tensor": [[7.69, 0, 0], [0, 7.02, 0], [0, 0, 7.89]], "electronic_permittivity_tensor": [[4.62, 0, 0], [0, 4.47, 0], [0, 0, 4.65]], "born_charges_e": [{"site": "Li", "mean": 1.03, "tensor": [[0.97, 0.16, 0.06], [-0.07, 1.07, 0.13], [-0.08, -0.13, 1.04]]}, {"site": "In", "mean": 2.76, "tensor": [[2.82, -0.47, -0.11], [0.26, 2.59, -0.43], [0.22, 0.39, 2.86]]}, {"site": "S1", "mean": -1.88, "tensor": [[-1.51, -0.05, 0.13], [-0.28, -1.84, 0.34], [0.14, 0.34, -2.29]]}, {"site": "S2", "mean": -1.9, "tensor": [[-2.28, 0.3, -0.07], [0.42, -1.81, -0.12], [-0.01, -0.11, -1.61]]}], "infrared_active_frequencies_cm-1": [56, 61, 88, 93, 95, 105, 115, 127, 131, 145, 167, 191, 263, 264, 269, 272, 283, 299, 307, 312, 318, 319, 324, 327, 338, 343, 345, 348, 351, 358, 361, 362, 366], "permittivity_that_each_adds": [0.0, 0.0, 0.0, 0.0, 0.02, 0.02, 0.01, 0.32, 0.26, 0.05, 0.02, 0.0, 0.03, 0.07, 0.12, 0.23, 0.0, 0.0, 0.01, 0.38, 0.29, 0.1, 0.01, 0.03, 0.04, 0.14, 0.27, 0.05, 0.17, 0.04, 0.0, 0.17, 0.08], "other_optical_frequencies_cm-1": [60, 68, 117, 128, 158, 251, 293, 313, 326, 340, 348, 380], "highest_polar_longitudinal_frequency_cm-1": 410}, "measured": ["The measured highest infrared-active phonon that isn't an LO mode is 400 cm⁻¹, at room temperature, by infrared reflectivity, on a single crystal (Fossier et al., arXiv:physics/0307082, 2003).", "The measured refractive index is 2.164, for light polarised along a, at 1,064 nm, at 293 K, on a single crystal (Fossier et al., arXiv:physics/0307082, 2003). In this crystal's measurements the axes have been renamed where needed, so that they should be the calculated cell's. The papers may name them otherwise.", "The measured refractive index is 2.129, for light polarised along b, at 1,064 nm, at 293 K, on a single crystal (Fossier et al., arXiv:physics/0307082, 2003). In this crystal's measurements the axes have been renamed where needed, so that they should be the calculated cell's. The papers may name them otherwise.", "The measured refractive index is 2.173, for light polarised along c, at 1,064 nm, at 293 K, on a single crystal (Fossier et al., arXiv:physics/0307082, 2003). In this crystal's measurements the axes have been renamed where needed, so that they should be the calculated cell's. The papers may name them otherwise.", "A measured frequency includes anharmonicity, which a harmonic one leaves out, and a mode that the measurement doesn't see can lie higher.", "An index that is measured with visible or near-infrared light lies above its long-wavelength limit, and the more so the nearer the light is to the gap.", "Measured: refractive index 2.3472 (single crystal, at 425 nm, least principal value, as-grown).", "Measured: refractive index 2.2455 (single crystal, at 600 nm, middle principal value, as-grown).", "Measured: refractive index 2.1115 (single crystal, at 1600 nm, least principal value, as-grown)."], "ground_state": {"method": "r²SCAN", "program": "dft", "energy_above_hull_meV_per_atom": 0, "magnetic_order": "none"}, "notes_on_the_results": {"notes": ["Of the 2.95 that the ions add to the mean permittivity, 0.38 comes from the vibration at 312 cm⁻¹ (kinetic energy 81% S and 13% In), 0.32 from that at 127 cm⁻¹ (64% S, 24% In and 12% Li) and 0.29 from that at 318 cm⁻¹ (78% S and 13% In). The polar vibrations' mean frequency, weighted by what each adds and taken over inverse squares, is 219 cm⁻¹. That leaves out those under 127 cm⁻¹, which together add only 0.05.", "The lowest optical vibration's kinetic energy is 77% In and 22% S, and the highest one's 75% Li and 23% S."]}, "run_times": {"this_property": ["r²SCAN DFPT Γ-point phonons, permittivity and Born charges with their ground state (16 atoms, 48 k-points, further k-points of its own for the field's response): 43 s on 16 vCPUs (AMD EPYC)."]}}